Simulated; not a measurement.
{"film": "amorphous In–Ga–Zn oxide (In:Ga:Zn = 1:3:6)", "defect": "one added F", "series": "Added F atoms in amorphous In–Ga–Zn oxide (In:Ga:Zn = 1:3:6), from site to site", "method": "Plane-wave PAW DFT in our DFT code, at the one k-point (¼, ¼, ¼) and at the film's own fixed lattice. r²SCAN found the structures, with the middle of a smooth cutoff at 330 eV in the searches and then at 540 eV. HSE06, DD-PBE0 and HISS are single points at those structures, at 510 eV. DD-PBE0 has 1/ε∞ = 0.288 of exact exchange, by the film's calculated ε∞, and HISS is a double range-separated hybrid. An even number of electrons was relaxed without spin, and then tested for a lower magnetic state in r²SCAN, but not in the hybrids. \"HSE06, relaxed\" is no single point, but has each structure converged again in HSE06. At each charge DFT relaxed starting structures about the site. Where a first round of those gave a form of the wanted sort, with an even number of electrons, a learned potential proposed more. The lowest form of that sort was taken, which needn't be the lowest in the cell. Where hops were searched, it then settled, step by step, into any lower minimum that it reaches with its charge kept, either over less than 0.2 eV or, if that minimum is no hop away, by a way no higher than its lowest hop. The film wasn't annealed about it. Only the ion F⁻ was searched, between the film's atoms or in the place of an O that it pushes out. The first starts lay within about 3.5 Å of the chosen O, and were followed wherever they relaxed to. A formation energy has the Fermi level at the same method's conduction edge, counts F from ½F₂ at rest, and has Kumagai and Oba's correction for a charge's images. The edges are from a 2×2×2 mesh through Γ. Electrons that spread over more than a quarter of the atoms are the band's, and give no value. Atoms' charges and spins, lengths and harmonic wavenumbers are r²SCAN's, the last with all but the defect's own atoms held. A free energy adds the ideal gases, those atoms' modes and an O₂'s spin states, less the chosen O's three modes for each O of the film that those atoms include or replace, and no other change in the film's vibrations or edges. To see whether the glass itself had relaxed, each of r²SCAN's forms was undone and relaxed, which can miss a gain. A form one hop away wasn't, and may include one. It's the end of a hop that was recorded, and others may end lower. In, Ga and Zn count as bonded to O, F or N within 2.65, 2.35 and 2.5 Å, and to Cl within 0.35 more. Two anions are bonded within 2.1 Å, or 2.3 with Cl. A metal's count of O leaves out an added O₂. Its bond to O is broken or made if it passes that length by 0.15 Å on both sides. Coordinates are in Å from the middle of the defect's anions, or from the O that has most of a lone hole, as are a form's distances to the chosen site and to other forms. The film's change leaves out any atom that is added or taken out, with its bonds.", "film's_making": "The film is modelled by 8 cubic, periodic and stoichiometric cells of 154 atoms, with no surface and no hydrogen of their own. A learned potential cooled each from a melt, at 10 K/ps from 1,900 to 700 K, at no pressure. r²SCAN relaxed the cells to zero pressure, though a cube keeps a shear stress of about 1 GPa, and aged them: it put a vacancy (neutral, and +2) or a proton at each O, or a hydride beside each metal atom, relaxed, undid that and relaxed again, and kept any form that was over 0.04 eV lower with no O–O or metal–metal bond. A wider search can still find lower ones. A sputtered or ALD film isn't made so, and its structure may differ.", "known_errors": "At 30 sites of ten such defects in three compositions, r²SCAN's search was repeated with up to twice the starts and other random shakes. Of their 55 forms, 51 kept their energy within 0.05 eV. The other four differed by 0.3 to 0.5 eV (20 to 35% of r²SCAN's mean gap), two each way, so a search can miss a lower form. In cells four times as large, relaxed again in r²SCAN at the lower cutoff and with no new search, 55 formation energies moved by 0.13 eV, and 39 levels by 0.12 (root mean squares; both about 9% of that gap). Those of charged added O, of two holes and of two trapped electrons moved by up to 0.5. At the same structures, 16 r²SCAN levels differed in VASP by 0.04 eV, and 47 formation energies by 0.08 (root mean squares; 3 and 6% of that gap).", "lab_check": "No energy or level of this defect in an amorphous film was compared with a measurement, so those and their trends with composition are unchecked. In crystals, the enthalpies of making ZnF₂ and GaF₃ from their metals' oxides and F₂, with O₂ given off, were compared with measured ones, at 298 K and with r²SCAN's harmonic modes. HSE06's were 2.5% off (0.05 eV for each F; a root mean square), within our bar of 0.2 eV, r²SCAN's and DD-PBE0's 3%, and HISS's 6%. HSE06's gap of amorphous InGaZnO₄ is 21% under measured ones, and DD-PBE0's and HISS's are 8 to 9% over.", "cell": {"atoms": "In7 Ga21 Zn42 O84", "side_Å": 12.43, "film's_density_g/cm³": 5.44}, "site": "cell 6, site 73, an O that was chosen at random, apart from its cell's others", "cell's_gap_eV": {"r²SCAN": 1.45, "HSE06": 2.62, "DD-PBE0": 3.69, "HISS": 3.51, "HSE06, relaxed": 2.67}, "calculated_static_permittivity_in_the_correction": 11.7, "charges": [{"charge": "−1", "starting_structures": "45", "it_is": "a fluoride ion", "its_anions": [{"atom": "F", "its_metals_(and_how_many_O_each_has)": "Ga at 2.08 Å (4 O), Zn at 2.11 Å (4 O), Zn at 2.27 Å (4 O), Zn at 2.37 Å (4 O)", "Bader_charge_e": -0.82}], "from_the_chosen_site_Å": 3.09, "film's_change": {"furthest_move": "O by 1.70 Å", "move_over_0.5_Å": "8 O, 3 Ga, 2 Zn and 2 In", "bonds_broken": "2 In–O, 3 Ga–O and 4 Zn–O", "bonds_made": "2 In–O, 2 Ga–O and 7 Zn–O"}, "atoms_within_3.5_Å_xyz": "F 0.00 0.00 0.00; Ga 1.86 0.92 -0.14; Zn -0.86 0.55 1.85; Zn -1.82 -0.98 -0.94; Zn 1.09 -2.04 -0.54; O 2.36 -0.87 0.43; O 1.04 1.58 -1.74; O 1.30 1.75 1.44; O -0.29 -1.77 -1.90; O -2.23 -0.97 1.07; O -1.25 2.34 0.79; Zn 0.53 -0.19 -2.74; In -1.06 2.25 -1.28; O -2.05 0.55 -2.03; O 0.15 -0.84 2.81; O 0.10 -3.05 0.85; Ga 1.85 -1.22 2.28; Ga -1.69 -2.78 1.21", "its_own_atoms'_wavenumbers_cm⁻¹": [332, 322, 245], "formation_energy_eV": {"r²SCAN": -3.2, "HSE06": -3.1, "DD-PBE0": -3.55, "HISS": -3.47, "HSE06, relaxed": -3.12}, "of_which_the_images'_correction_in_r²SCAN_eV": 0.07, "to_add_for_a_free_energy_eV": {"against": "1 bar of F₂"}}], "notes": ["At charge −1, this is the form into which it settled while its hops were searched, 0.16 eV under the first search's lowest in r²SCAN.", "At charge −1, the film doesn't go back once the defect is undone, but in r²SCAN stays 0.38 eV over where it began."], "note_on_the_runs": "A run of rough relaxations has up to four, with the time of all and the steps of the longest.", "run_times": ["rough r²SCAN relaxations of a search, in our DFT code, 19 runs (154 to 155 atoms): 56 to 1,295 s each on 4 vCPUs (AMD EPYC, AMD EPYC 9755, Intel Xeon).", "relaxations with a learned potential, and not DFT (155 atoms): 6 s on one shared H100.", "r²SCAN relaxation and single point, in our DFT code, 5 runs (154 to 155 atoms): 185 to 299 s each on 8 vCPUs (AMD EPYC, AMD EPYC 9755).", "single points in HSE06, DD-PBE0, HISS, with the search for lower states, in our DFT code, 2 runs (155 atoms): 44 to 45 s each on one H100.", "HSE06 relaxation and single point, in our DFT code, 2 runs (155 atoms): 20 to 22 s each on one H100.", "r²SCAN force constants by finite differences, in our DFT code, 3 runs (154 to 155 atoms): 194 to 349 s each on 8 vCPUs (AMD EPYC 9755, Intel Xeon).", "the molecule F₂ in each method, with its modes, in our DFT code (2 atoms): 238 s on 8 vCPUs (AMD EPYC 9755).", "rough r²SCAN relaxations of a search, in our DFT code (154 atoms): 48 s on 8 vCPUs (AMD EPYC).", "single points in HSE06, DD-PBE0, HISS, with the search for lower states, in our DFT code (154 atoms): 46 s on one H200.", "HSE06 relaxation and single point, in our DFT code (154 atoms): 23 s on one H200.", "single points in r²SCAN, HSE06, DD-PBE0, HISS, with the search for lower states, in our DFT code (154 atoms): 112 s on one H200.", "single points in HSE06, with the search for lower states, in our DFT code (154 atoms): 38 s on one H200."]}